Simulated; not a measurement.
{"formula": "Rb2PbSb2", "space_group": "C2/m", "property": "Mössbauer parameters", "of": {"nucleus": "121Sb"}, "method": {"name": "r²SCAN+rVV10", "program": "dft", "known_error": "In our tests its isomer shifts missed 16 measured ones by 0.5 mm/s on average, and its quadrupole couplings missed 83 measured ones of various elements, three of them Sb's, by 10% in the median."}, "notes": ["The parameters are for atoms at rest. Velocities are for the γ ray of 37.13 keV. The coupling is eQVzz, for the ground level's tabulated quadrupole moment Q of −543 mb (Stone, IAEA, INDC(NDS)-0833, 2021). A site's number counts its element's sites in the structure's order.", "The isomer shift is against InSb, from the density at the nucleus by a straight line that is fitted to the measured shifts of 16 sites. In our tests that line put InSb itself at +0.47 mm/s, and not at zero. How well it ranks similar crystals hasn't been tested.", "Spin–orbit coupling is left out, which can move the gradients at and beside Pb and Sb. In our tests it moved some heavy elements' by next to nothing, and Bi's in Bi₂Se₃ by over half.", "Where the asymmetry is near 1, the signs and Vzz's axis say little.", "The remaining notes are on the crystal's structure and ground state.", "The ground state's two gaps alone don't show whether spin–orbit coupling has inverted the bands.", "Without spin–orbit coupling, the gap in r²SCAN+rVV10 of a compound of Pb, Bi or Po can be far wider than the real one, as it is in PbTe and Bi₂Te₃."], "values": {"sites": {"Sb1": {"isomer_shift_mm_per_s": -1.68, "quadrupole_coupling_mm_per_s": -9.78, "Vzz_1e21_V_per_m2": 22.3, "asymmetry": 0.41, "Vzz_axis": "at 12° to its shortest bond (to Sb)"}, "Sb2": {"isomer_shift_mm_per_s": -0.2, "quadrupole_coupling_mm_per_s": 14.92, "Vzz_1e21_V_per_m2": -34.0, "asymmetry": 0.92, "Vzz_axis": "along b"}}, "mean_isomer_shift_mm_per_s": -0.94}, "structure": {"cell": {"a": 12.748, "b": 5.859, "c": 11.715, "beta": 118.32}, "sites": [["Rb", "4i", 0.0111, 0, 0.1814], ["Rb", "4i", 0.1756, 0, 0.5977], ["Pb", "4i", 0.2866, 0, 0.146], ["Sb", "4i", 0.3698, 0, 0.943], ["Sb", "4i", 0.4749, 0, 0.6076]], "relaxed_in": "r²SCAN+rVV10", "starting_structure": "a calculated one from the Alexandria database"}, "ground_state": {"method": "r²SCAN+rVV10", "program": "dft", "energy_above_hull_meV_per_atom": 36, "magnetic_order": "none"}, "notes_on_the_results": {"notes": ["By Löwdin's projections, Sb1's valence shell holds 1.75 s and 3.61 p electrons, of which the p orbital along the axis of Vzz holds 1.01 electrons, and the two across it 1.30 each on average; Sb2's valence shell holds 1.72 s and 3.96 p electrons, of which the p orbital along the axis of Vzz holds 1.67 electrons, and the two across it 1.15 each on average. These counts move charge from anions to cations, so they compare only between sites with like neighbours, and to about 0.03 electron. In our tests such counts followed large changes of a gradient, but not always those of about 10%. In a few test crystals an s electron was worth about −19 mm/s of shift, and a p electron +1."]}, "run_times": {"this_property": ["r²SCAN+rVV10 single point with electric field gradients, 2 runs (10 atoms): 33 s (1,152 k-points) and 36 s (540 k-points) on 16 vCPUs.", "r²SCAN+rVV10 single point (10 atoms, 240 k-points): 23 s on 16 vCPUs (Intel Xeon).", "Together these used 25 vCPU-minutes."]}}